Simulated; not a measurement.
{"formula": "Ba8PtAgAu2", "space_group": "P2/m", "property": "Mössbauer parameters", "of": {"nucleus": "197Au"}, "method": {"name": "r²SCAN", "program": "dft", "known_error": "Those of linear gold(I) were 11 to 38% too small, and those of square-planar gold(III) up to 1.9 mm/s off, most of all where the measured one is near zero."}, "notes": ["Spin–orbit coupling is left out, which can move the gradients at and beside Pt and Au. In our tests it moved some heavy elements' by next to nothing, and Bi's in Bi₂Se₃ by over half.", "Where the asymmetry is near 1, the signs and Vzz's axis say little.", "The line was fitted to shifts from −1.47 to +2.45 mm/s, so one outside that range may be further off."], "structure": {"cell": {"a": 7.675, "b": 9.661, "c": 7.844, "beta": 90.14}, "sites": [["Ba", "2m", 0.2725, 0, 0.6926], ["Ba", "2n", 0.2854, 0.5, 0.6768], ["Ba", "4o", 0.2157, 0.2353, 0.1808], ["Pt", "1a", 0, 0, 0], ["Ag", "1b", 0, 0.5, 0], ["Au", "2l", 0.5, 0.2458, 0.5]], "relaxed_in": "r²SCAN", "starting_structure": "a calculated one from the Alexandria database"}, "values": {"sites": {"Au": {"isomer_shift_mm_per_s": null, "quadrupole_splitting_mm_per_s": 0.58, "Vzz_1e21_V_per_m2": 4.86, "asymmetry": 0.89, "Vzz_axis": "along b"}}}, "ground_state": {"method": "r²SCAN", "program": "dft", "energy_above_hull_meV_per_atom": 16, "magnetic_order": "none"}, "notes_on_the_results": {"notes": ["The parameters are for atoms at rest. Velocities are for the γ ray of 77.3 keV. The splitting has the sign of eQVzz, for the ground level's tabulated quadrupole moment Q of +547 mb (Stone, IAEA, INDC(NDS)-0833, 2021).", "At Au the isomer shift comes out as +8.56 mm/s.", "By Löwdin's projections in the DFT code, Au's d orbitals hold 9.70 electrons, and dxy + dx²−y² − (dxz + dyz)/2 − dz² is 0.00, with z along the axis of Vzz. These counts move charge from anions to cations, so they compare only between sites with like neighbours, and to about 0.03 electron. A positive imbalance makes Vzz more positive, but uneven p orbitals, which aren't counted, often outweigh it.", "The isomer shift is against a source in Pt, from the density at the nucleus by a straight line that is fitted to the measured shifts of 12 sites. It misses those by nearly a fifth of their range, so the shift isn't given as a value."]}, "run_times": {"this_property": ["r²SCAN single point with electric field gradients (12 atoms, 336 k-points): 2.1 min on 4 vCPUs (Intel Xeon).", "r²SCAN single point with electric field gradients on a coarser k-mesh as a check (12 atoms, 150 k-points): 2.0 min on 4 vCPUs (Intel Xeon).", "r²SCAN single point (12 atoms, 150 k-points): 31 s on 16 vCPUs (AMD EPYC).", "Together these used 25 vCPU-minutes."]}}